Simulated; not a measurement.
{"formula": "MnSc2CrO6", "space_group": "P2_1/c", "property": "refractive index and optical absorption", "method": {"name": "r²SCAN+U by independent particles, moved to HSE06's gap, without excitons, local fields, phonons or spin–orbit coupling", "program": "dft", "known_error": "We have no test on magnets, and in our tests on 54 other crystals with direct gaps over 1.2 eV, it missed the refractive index measured below the gap by 3% on average."}, "notes": ["In a magnet one shift for all transitions is crude, and those within an ion's own shell, which colour many such crystals, are missing.", "The onsets share the error of HSE06's gap. In our tests on 44 magnetic insulators of 3d metals, HSE06 missed the measured gap, mostly an edge of absorption, by 0.7 eV on average, and was usually too wide.", "Coordinates of k are in the reciprocal axes of the conventional cell.", "The remaining notes are on the crystal's structure and ground state.", "In our tests on oxides, the gap in r²SCAN with a U missed measured ones by 0.5 eV on average, and was about as often too wide as too narrow.", "r²SCAN+U can choose the wrong magnetic order, or give one to a crystal that really has none."], "structure": {"cell": {"a": 4.953, "b": 5.276, "c": 9.461, "beta": 123.51}, "sites": [["Cr", "2a", 0, 0, 0], ["Mn", "2d", 0.5, 0, 0.5], ["Sc", "4e", 0.226, 0.068, 0.7566], ["O", "4e", 0.1123, 0.1982, 0.4147], ["O", "4e", 0.24, 0.7015, 0.4295], ["O", "4e", 0.382, 0.0728, 0.2322]], "relaxed_in": "r²SCAN+U (U = 1.7 eV on Mn and 1 eV on Cr)", "starting_structure": "a guess, made by putting other elements into a known structure and scaling its cell"}, "values": {"refractive_index_at_long_wavelengths": 2.18, "electronic_permittivity": 4.74, "refractive_index_at_589_nm": 2.25, "refractive_index_at_589_nm_by_polarisation": {"at 20° from c": 2.11, "at 13° from a": 2.3, "along b": 2.32}, "birefringence_at_long_wavelengths": 0.177, "birefringence_at_589_nm": 0.213, "abbe_number": 21, "onset_of_direct_absorption_at_1_per_μm_eV": 3.44, "onset_above_band_gap_eV": 0.29, "onset_of_direct_absorption_at_10_per_μm_eV": 3.66, "direct_absorption_at_589_nm_per_μm": 0, "efficiency_of_an_ideal_solar_cell_0.5_μm_thick_by_direct_absorption_percent": 1.8}, "ground_state": {"method": "r²SCAN+U", "program": "dft", "energy_above_hull_meV_per_atom": 39, "magnetic_order": "antiferromagnetic"}, "notes_on_the_results": {"notes": ["Every transition is moved up by 1.47 eV, which makes the least direct gap 3.17 eV, as in HSE06. The band gap in HSE06 is 3.14 eV, and without phonons nothing is absorbed between the two.", "The transition across r²SCAN+U's least direct gap, at the zone-boundary point k = (0, 0, 0.5), is forbidden or nearly so: its Kane energy 2|p|²/m is under 0.01 eV. No transition at that point up to 3.0 eV higher has a mean Kane energy of 1 eV.", "Some polarisation reaches 1 per μm at 3.34 eV, and at 4.74 eV all of them do, a spread of 1.40 eV. The first polarisation lies at 9° from a and the last at 20° from c, 85° apart. In between, the strongest absorption falls back to 0.19 per μm, at 4.42 eV.", "Up to 10 eV, the mean ε₂, smoothed by 0.1 eV, has peaks of 2.4 at 3.8 eV and 6.7 at 8.4 eV.", "Sunlight (AM1.5G) offers 1.2 mA/cm² above the band gap of 3.14 eV, of which a film 500 nm thick on a mirror, with no reflection at its front, absorbs 0.7. With only the radiative loss of a perfect absorber with that gap, a film's efficiency would be 1.8%."]}, "run_times": {"this_property": ["HSE06 single point with band energies (20 atoms, 36 k-points, bands at 7 k-points, spin-polarised): 56 s on 16 vCPUs (AMD EPYC).", "r²SCAN+U single point with independent-particle optics (20 atoms, 192 k-points, 177 bands, k·p interpolation between the k-points, spin-polarised): 99 s on 16 vCPUs (AMD EPYC).", "r²SCAN+U single point with independent-particle optics (20 atoms, 192 k-points, 1 k-point for the optics, 67 empty bands, spin-polarised): 83 s on 16 vCPUs (AMD EPYC).", "Together these used 63 vCPU-minutes."]}}